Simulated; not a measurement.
{"formula": "SrBi2O6", "space_group": "P-31m", "property": "the gap in a hybrid made for molecules, with unscreened exchange at long range", "method": {"name": "a long-range corrected hybrid, starting from the crystal as relaxed in r²SCAN", "program": "dft", "settings": {"hybrid": "CAM-B3LYP"}, "run_in": "CAM-B3LYP", "as_run": ["The DFT code calculated the crystal as relaxed in r²SCAN, with no atom moved, in CAM-B3LYP, which has 19% exact exchange at short range and 65% at long range, with parameters fitted to molecules."], "in_general": "CAM-B3LYP (Yanai et al., 2004) and LC-ωPBE (Vydrov and Scuseria, 2006) lack a crystal's screening. Spin–orbit coupling and zero-point motion are left out. Allowing for those, in our tests CAM-B3LYP's gaps were 1 to 3 eV too wide in semiconductors and main-group oxides, and LC-ωPBE's 4 to 5, reaching 5 and 7 with partly filled d shells. CAM-B3LYP was within about 1 eV in alkali halides and alkaline-earth fluorides. The DFT code gives the levels and the moments. Our own scripts find the band edges, taking levels between the k-mesh's points from a like hybrid of shorter range."}, "notes": ["The DFT code calculated the crystal as relaxed in r²SCAN, with no atom moved, in CAM-B3LYP, which has 19% exact exchange at short range and 65% at long range, with parameters fitted to molecules."], "values": {"band_gap_by_CAM-B3LYP_in_eV": 5.63}, "structure": {"cell": {"a": 5.571, "c": 5.369}, "sites": [["Sr", "1a", 0, 0, 0], ["Bi", "2d", "1/3", "2/3", 0.5], ["O", "6k", 0.3706, 0, 0.2831]], "relaxed_in": "r²SCAN", "starting_structure": "a measured one from the Crystallography Open Database"}, "notes_on_the_results": {"notes": ["Band gap (CAM-B3LYP): 5.63 eV, indirect, from a point near k = (0.25, 0, 0) to Γ. The least direct gap is 5.73 eV, at Γ. r²SCAN's own gap is 1.77 eV, from a point near k = (0.33, 0.33, 0.24) to Γ, and its least direct gap is 2.02 eV. Here k is in the reciprocal axes of the conventional cell."]}, "run_times": {"this_calculation": ["CAM-B3LYP single point (9 atoms, 80 k-points): 10 s on 16 vCPUs (AMD EPYC).", "The DFT code, double-range-separated hybrid single point with band energies, 2 runs (9 atoms, 80 k-points): 14 s (bands at 1 k-point) and 20 s (bands at 3 k-points) on 16 vCPUs (AMD EPYC).", "Together these used 12 vCPU-minutes."]}}